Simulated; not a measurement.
{"formula": "TiNi2Pt", "space_group": "Cmcm", "property": "relaxed structure and formation energy", "method": {"name": "r²SCAN", "program": "dft", "known_error": "On alloys and other crystals with few anions or none in our tests, it missed measured formation enthalpies by 0.05 eV per atom and volumes by 1.5% on average. Its competing phases and elements may have used one too. Put on one zero, their energies agreed within 0.13 meV per atom in nine of ten, but about one magnetic run in fifty ended in another state."}, "notes": ["A learned potential took the relaxation's first steps, and DFT finished it. No distortion of lower symmetry was looked for, except any that an order of spins or orbitals brings, so the crystal may be unstable against one.", "The values with spin–orbit coupling rest on a further run, with no atom moved. All the others leave it out.", "The hull is built from a list of measured and predicted phases of these elements, in the same method. Most of those were relaxed by a learned potential and then loosely by DFT, which in a few left the potential's cell as it was.", "In our tests the cohesive energies of 22 transition metals missed by 0.4 eV per atom on average, and a compound carries its elements' errors in proportion.", "The states at the Fermi level are averaged over about 0.1 eV.", "The formation energy is relative to ω-Ti (lower in r²SCAN than its usual form), ferromagnetic fcc Ni and fcc Pt."], "values": {"formation_energy_eV_per_atom": -0.666, "energy_above_hull_meV_per_atom": 0, "cohesive_energy_eV_per_atom": 5.58, "band_gap_eV": 0.0, "states_at_fermi_level_per_eV_per_atom": 0.23, "unenhanced_sommerfeld_coefficient_mJ_per_K2_per_mol_of_atoms": 0.55, "density_g_per_cm3": 11.81, "volume_Å3_per_atom": 12.67, "magnetic_order": "none", "formation_energy_with_spin_orbit_eV_per_atom": -0.662, "band_gap_with_spin_orbit_eV": 0.0, "states_at_fermi_level_with_spin_orbit_per_eV_per_atom": 0.23, "dimensions_of_bonding": 3, "is_polar": false, "nearest_neighbours_Å": {"Ti–Ni": 2.53, "Ni–Pt": 2.56}, "neighbours": {"Ti": "8 Ni (2 at 2.53, 4 at 2.61 and 2 at 2.70 Å) and 4 Pt (2 at 2.64 and 2 at 2.65 Å) [anticuboctahedron]", "Ni": "4 Ti (1 at 2.53, 2 at 2.61 and 1 at 2.70 Å), 4 Ni (2 at 2.56, 1 at 2.63 and 1 at 2.65 Å) and 4 Pt (1 at 2.56, 2 at 2.62 and 1 at 2.67 Å) [anticuboctahedron]", "Pt": "8 Ni (2 at 2.56, 4 at 2.62 and 2 at 2.67 Å) and 4 Ti (2 at 2.64 and 2 at 2.65 Å) [anticuboctahedron]"}, "shortest_distances_of_other_pairs_Å": {"Ti–Ti": 3.6, "Pt–Pt": 3.65}, "lowest_mixture_of_other_formulas": [{"formula": "Ti2Ni3Pt3", "space_group": "Pmmm", "share_of_atoms": 0.667, "formation_energy_eV_per_atom": -0.738, "structure_is_from": "Alexandria"}, {"formula": "TiNi3", "space_group": "P6_3/mmc", "share_of_atoms": 0.333, "formation_energy_eV_per_atom": -0.465, "structure_is_from": "the Materials Project"}], "energy_above_that_mixture_meV_per_atom": -19}, "structure": {"cell": {"a": 5.278, "b": 9.038, "c": 4.248}, "sites": [["Ti", "4c", 0, 0.1609, 0.25], ["Ni", "8g", 0.2492, 0.9213, 0.25], ["Pt", "4c", 0, 0.6639, 0.25]], "relaxed_in": "r²SCAN", "before_relaxation": {"source": "a guess, made by putting other elements into another crystal's structure, and relaxing or resizing it with learned potentials", "space_group": "Cmcm", "cell": {"a": 5.29, "b": 9.029, "c": 4.253}, "sites": [["Ti", "4c", 0, 0.1607, 0.25], ["Ni", "8g", 0.2479, 0.9204, 0.25], ["Pt", "4c", 0, 0.6631, 0.25]]}}, "notes_on_the_results": {"notes": ["Another structure of this formula, one from Alexandria in space group P4/mmm, lies 4 meV per atom above the crystal, which counts as a tie, and has nearly the same volume.", "The relaxed crystal is itself among the listed phases, one built by analogy with a form of ZrTiNi₂.", "No lower state came from starting with parallel spins.", "It has no gap, as the valence and conduction bands overlap, by at least 0.62 eV.", "With spin–orbit coupling it has no gap, as the valence and conduction bands overlap by at least 0.52 eV. Without it there is none, as they overlap by at least 0.62 eV. The two overlaps come from different k-points, so a change in them needn't all be the coupling's."]}, "run_times": {"relaxation_and_ground_state": ["The learned potential PET-OMat, first guess at the structure, which DFT may not use (8 atoms): 9 s on 4 vCPUs (Intel Xeon).", "r²SCAN single point, 5 runs (8 atoms): from 10 s (96 k-points, spin-polarised) to 33 s (864 k-points) on 4 vCPUs (AMD EPYC), summing to 92 s.", "r²SCAN relaxation (8 atoms, 360 k-points, 7 steps): 12 s on 16 vCPUs (AMD EPYC).", "r²SCAN single point with band energies, 2 runs (8 atoms, 504 k-points): 12 s (bands at 347 k-points) and 20 s (bands at 1,160 k-points) on 16 vCPUs (AMD EPYC).", "r²SCAN single point with band energies, 2 runs (8 atoms, 504 k-points, bands at 29 k-points): 16 to 27 s each on 4 vCPUs.", "r²SCAN single point with density of states (8 atoms, 216 k-points, 1,728-point k-mesh for the density of states): 9 s on 16 vCPUs (AMD EPYC).", "r²SCAN+SOC single point with density of states (8 atoms, 216 k-points, 1,728-point k-mesh for the density of states): 31 s on 16 vCPUs (AMD EPYC).", "r²SCAN+SOC single point with band energies (8 atoms, 216 k-points, bands at 14 k-points): 17 s on 16 vCPUs (AMD EPYC).", "Together these used 37 vCPU-minutes."]}}